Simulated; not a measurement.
{"formula": "Ca3AuAl3Si2", "space_group": "P-62m", "property": "surface energy and work function", "of": {"face": "(1 0 -1 1)", "terminations": ["half a plane of Al, with Ca at 0.26 Å beneath it as cut", "half a plane of Al, with Ca at 0.26 Å beneath it as cut"]}, "method": {"name": "r²SCAN on a slab", "program": "dft", "known_error": "In our r²SCAN tests, work functions were 0.2 eV too low on average and up to 0.7 (37 faces of 16 crystals), and five elements' mean surface energies within 21% of measurement; compounds' are untested."}, "notes": ["The surface stress is rough: in our test on one face of a metal, it went from 0.8 to 1.9 N/m with the mesh and the thickness.", "The cut leaves half of one plane on each side, and a face that ends in a whole plane can have very different values.", "The cut breaks 17.5 Ca–Al (3.17 to 3.38 Å), 11.6 Ca–Si (3.01 Å), 7.8 Ca–Ca (3.58 Å), 5.8 Au–Al (2.76 Å), 3.9 Al–Al (2.90 Å) and 1.9 Al–Si (2.69 Å) bonds per nm², for the two new faces together.", "The slab's two sides end in the same planes, but their atoms may lie differently, so its energy and stress are their means, and any pair of numbers has one for each.", "The slab is bare and stoichiometric. A learned potential (PET-OMat) chose its cut and starting positions, from which r²SCAN relaxed it, with its middle held. A reconstruction may have been missed, and no other thickness was tried.", "The values leave out spin–orbit coupling."], "values": {"mean_surface_energy_J_per_m2": 1.19, "work_function_eV": [3.0, 3.0], "mean_tensile_surface_stress_averaged_over_directions_N_per_m": 0.7, "outer_atoms_move_out_from_slab_middle_A": [{"Al": -0.28}, {"Al": -0.28}]}, "structure": {"cell": {"a": 6.934, "c": 4.382}, "sites": [["Ca", "3f", 0.4274, 0, 0], ["Au", "1a", 0, 0, 0], ["Al", "3g", 0.7585, 0, 0.5], ["Si", "2d", "1/3", "2/3", 0.5]], "relaxed_in": "r²SCAN", "starting_structure": "a calculated one from the Alexandria database", "slab": {"atoms": 54, "thickness_A": 10.6, "surface_cell": {"a": 8.2, "b": 12.79, "gamma": 79.5}}}, "ground_state": {"method": "r²SCAN", "program": "dft", "energy_above_hull_meV_per_atom": 0, "magnetic_order": "none"}, "notes_on_the_results": {"notes": ["Another cut of this face gives 1.2 J/m², as the mean of its two sides."]}, "run_times": {"this_property": ["The learned potential PET-OMat, first guess at the structure, which DFT may not use (9 atoms): 7 s on 4 vCPUs (AMD EPYC).", "The learned potential PET-OMat, screening and relaxations of candidate slabs, 4 runs (at most 112 atoms): from 22 s (1 face) to 4.7 min (11 faces) on 16 vCPUs (AMD EPYC), summing to 6.6 min.", "r²SCAN relaxation in a fixed cell, 4 runs (cell with vacuum): from 18 s (27 atoms, 36 k-points, 4 steps) to 84 s (54 atoms, 15 k-points, 5 steps) on 16 vCPUs (AMD EPYC), summing to 3.1 min.", "r²SCAN single point, 5 runs: from 18 s (27 atoms, 64 k-points, cell with vacuum) to 85 s (54 atoms, 35 k-points, cell with vacuum) on 16 vCPUs (AMD EPYC), summing to 4.0 min.", "r²SCAN single point, 3 runs (9 atoms): from 15 s (960 k-points) to 1.7 min (1,064 k-points) on 4 vCPUs (AMD EPYC), summing to 2.8 min.", "Together these used 3.9 vCPU-hours.", "These runs were for 4 cuts of its faces together."]}}